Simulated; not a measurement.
{"formula": "V2O3F3", "space_group": "P1", "property": "Bader charges", "method": {"name": "r²SCAN+U (U = 1 eV on V), with Bader's analysis of the density", "program": "our DFT code", "known_error": "In our tests on over 100 crystals, our DFT code's and VASP's mean charges of an element differed by 0.01 e in the median, and by about 0.3 e at most, in perchlorates, where our DFT code's match a calculation with all the electrons."}, "notes": ["Sites are numbered by element in the order of the structure's list, and are given only where an element's atoms differ by 0.05 e or more.", "A Bader charge is not an oxidation state: in a salt it's usually smaller, and in an alloy it also counts how the atoms share the space.", "Our own script averages the atoms' charges, and gives any maximum of the density on a bond between two like atoms of a non-metal or metalloid to those atoms.", "The remaining notes are on the crystal's structure and ground state.", "r²SCAN+U can choose the wrong magnetic order, or give one to a crystal that really has none.", "A U can give moments to a compound with one d electron that really has none, as it does the metal SrVO₃, and VO₂, whose ions really pair."], "caution": "The crystal's structure or ground state is in some doubt; see the notes after the results.", "values": {"mean_charges_e": {"V": 2.34, "O": -0.86, "F": -0.7}, "charges_of_unlike_sites_e": {"V1": 2.26, "V2": 2.42, "V3": 2.26, "V4": 2.41, "O1": -0.9, "O2": -0.83, "O3": -0.84, "O4": -0.9, "O5": -0.83, "O6": -0.84}, "mean_basin_volumes_Å3": {"V": 6.8, "O": 14.9, "F": 13.6}}, "structure": {"cell": {"a": 5.178, "b": 5.31, "c": 7.3, "alpha": 87.92, "beta": 89.1, "gamma": 89.82}, "sites": [["V", "1a", 0, 0, 0], ["V", "1a", 0.0071, 0.0899, 0.4665], ["V", "1a", 0.4883, 0.5782, 0.5012], ["V", "1a", 0.4985, 0.5092, 0.9669], ["O", "1a", 0.0997, 0.0467, 0.2516], ["O", "1a", 0.2452, 0.3349, 0.9541], ["O", "1a", 0.243, 0.7565, 0.5377], ["O", "1a", 0.6058, 0.5398, 0.752], ["O", "1a", 0.8197, 0.3333, 0.4528], ["O", "1a", 0.8239, 0.7543, 0.0344], ["F", "1a", 0.3131, 0.2522, 0.5373], ["F", "1a", 0.3277, 0.8295, 0.9536], ["F", "1a", 0.452, 0.5481, 0.2405], ["F", "1a", 0.7308, 0.2537, 0.0426], ["F", "1a", 0.7424, 0.8438, 0.4567], ["F", "1a", 0.9482, 0.049, 0.7407]], "relaxed_in": "r²SCAN+U (U = 1 eV on V)", "starting_structure": "a calculated one from the Materials Project"}, "ground_state": {"method": "r²SCAN+U", "program": "our DFT code", "energy_above_hull_meV_per_atom": 35, "magnetic_order": "ferromagnetic", "kind_of_order_is_decided_in_this_method": false}, "notes_on_the_results": {"notes": ["The remaining notes are on the crystal's structure and ground state.", "Another structure of this formula, one from the Materials Project in space group P1 too but with its atoms arranged differently, lies 23 meV per atom below the crystal.", "The magnetic order is undecided, since the lowest states are too close to rank with confidence.", "The gap depends on the order: in r²SCAN+U and on the same k-points, another state, with opposed spins and no net moment, has a gap that is 0.08 eV wider."]}, "run_times": {"this_property": ["Our DFT code, r²SCAN+U single point with Bader charges (16 atoms, 192 k-points, spin-polarised): 1.8 min on 16 vCPUs (Intel Xeon)."]}}